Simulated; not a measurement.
{"film": "amorphous InGaZnO₄ (cooled at 270 K/ps)", "defect": "two H in an oxygen vacancy", "method": "Plane-wave PAW DFT in VASP 6.6.1, with the potentials In_d, Ga_d_GW, Zn, O and H, at 450 eV, in a periodic amorphous cell of about 72 metal atoms, made self-consistent at the one k-point (¼, ¼, ¼). Each run begins with a rough one in PBEsol, which in a charged cell gives a BRMIX warning, as it starts from neutral atoms. Every run is a single point at a structure that r²SCAN relaxed in our DFT code, in a cell that a learned potential had quenched. A defect's structure is a minimum from a search about one site. It needn't be the lowest there, nor its charge the stable one. The cell has one defect for about 100 O, and a uniform background cancels any charge. Its O are matched to the perfect film's by the least movement, which also names any vacant site, and a distance from the defect is from the nearest of that site and its H. r²SCAN and LAK are meta-GGAs, and HSE06 is a screened hybrid. A shift is a core electron's binding energy, as XPS sees it, less its element's mean in the perfect cell. An initial-state shift has no hole, and is that of the depth of r²SCAN's 1s level, for the metals too. A shift with the hole comes from the cost in total energy of taking an electron from one atom's O 1s, In 3d, Ga 2p or Zn 2p shell and out of the cell, while the valence electrons relax, without spin, and the atoms and the other core electrons are held. That cost less the 1s level's depth is set against its mean over eight O, or two atoms of that metal, drawn at random from the perfect cell, and the difference is added to the initial-state shift. A defect's cell is aligned with the perfect one on the levels of the half of the atoms that lie furthest from the defect. The atoms described are any hydroxyl's O, the nearest metal to any H on metal and, where electrons are trapped, the nearby metal or pair of metals whose spheres gain most s electrons in r²SCAN. Beside an H, those must also match the metals that hold the electrons in our DFT code. If that leaves no O or no metal, the most changed one is added, which is that within 4 Å whose 1s level the defect moves most, up or down. In, Ga and Zn count as bonded to O within 2.65, 2.35 and 2.5 Å, and to H within 2.45, 2.2 and 2.25, and H to O within 1.3.", "film's_making": "The film is modelled by 8 cubic, periodic and stoichiometric cells of 168 atoms, with no surface and no hydrogen of their own. A learned potential cooled each from a melt, at 270 K/ps from 1,900 to 700 K, at no pressure. r²SCAN relaxed the cells to zero pressure, though a cube keeps a shear stress of about 1 GPa, and aged them: it put a vacancy (neutral, and +2) or a proton at each O, or a hydride beside each metal atom, relaxed, undid that and relaxed again, and kept any form that was over 0.04 eV lower with no O–O or metal–metal bond. A wider search can still find lower ones. A sputtered or ALD film isn't made so, and its structure may differ.", "known_errors": "An initial-state shift can have the wrong sign beside a defect: in our first 450 or so defects, r²SCAN's hole added 0.4 to 1.0 eV at a hydroxyl, and took 0.3 to 1.0 eV from a metal with trapped electrons, 0.2 ± 0.1 from a hydride's metal and 0.1 ± 0.2 from an O beside a vacancy. Beside a charged defect that was alone, with no free carriers, the shifts would be roughly 0.2 eV higher for each positive charge and lower for each negative one, which can be 100% of them, and that isn't added. The few drawn atoms leave the zero of the shifts with a hole unsure by about 0.04 eV, or 8% of a shift of 0.5 eV. In five defects' cells, a cutoff of 600 eV or four k-points moved r²SCAN's shifts by at most 0.01 eV, or 2% of their mean size. Between gases, such shifts were within about 5% of those of PySCF with all electrons, though each metal had only two or three gases. No larger cell was tried, and no second code has repeated a film.", "lab_check": "Against hydroxyls' measured O 1s shifts in eight crystalline hydroxides and oxyhydroxides, r²SCAN's were 14% (0.16 eV) off on average, mostly too small, which passes our bar of 25%. LAK's and HSE06's were 12% off. In amorphous InGaZnO₄, ZnGa₂O₄ and ZnAl₂O₄, seven separations of O 1s from a metal's line, less the same in that metal's own oxide, were 92% (0.23 eV) off in r²SCAN, which misses that bar, though the sources themselves scatter by 0.1 to 0.3 eV. The shifts of metal–metal bonds in GaSe and InSe had the right sign and were 33% too small, but are too few for a test. No shift at a vacancy or a hydride was checked.", "series": "XPS shifts: pairs of H in oxygen vacancies in amorphous InGaZnO₄ (cooled at 270 K/ps)", "cell": {"name": "cell 3, site 167", "atoms_with_no_defect": "In24 Ga24 Zn24 O96", "side_Å": 13.01, "film's_density_g/cm³": 5.75}, "charge": "0", "hydrogen_is": "two H on metals", "metals_about_the_vacant_site_in_the_perfect_film": "In2Zn2", "atoms_within_4_Å_of_the_defect_or_described_below,_by_their_numbers_in_this_cell,_xyz_in_Å": "the vacant site: -0.24 -0.35 -2.20; H 167: 0.00 0.00 0.00; H 168: 0.05 -0.40 -2.44; Zn 65: 1.55 0.06 -2.20; Zn 67: -1.22 0.73 -0.88; Ga 34: 1.47 0.25 0.99; In 20: -1.04 0.04 -4.16; O 163: 0.06 0.24 2.37; O 150: 2.37 -0.41 -0.48; O 112: -1.89 1.48 -2.68; O 155: 0.70 -0.88 -5.07; O 139: -2.44 -1.40 -3.53; O 123: -1.78 2.06 0.61; O 148: -2.59 -1.02 -0.48; O 122: 0.18 2.47 -1.46; O 103: 1.92 2.07 0.72; O 162: 0.17 1.77 -4.43; O 77: 2.95 -1.26 -2.93; Ga 36: -0.97 -1.31 2.66; In 5: 1.84 -2.32 -4.33; O 136: 0.35 -3.50 -3.47; Zn 53: -1.76 1.43 2.46; O 158: -0.85 -2.81 1.64; O 119: 2.78 1.57 -2.68; Ga 26: -0.42 2.93 -3.18; Ga 31: -3.60 -1.39 -2.09; O 125: 2.66 -0.39 2.32; O 157: 0.22 -3.52 -0.61; In 7: -1.84 -3.09 -0.23; In 22: -0.45 3.63 0.19; O 149: -2.63 -0.39 2.70; In 6: 2.23 3.00 -1.26; Zn 48: -3.79 -0.45 1.00; In 18: 3.34 -2.12 -1.04", "about_this_form": ["The film doesn't go back once this defect is undone, so its changes include a lasting rearrangement."], "atoms": [{"line": "O 1s of atom 139", "is": "the most changed O within 4 Å", "neighbours_(and_how_many_O_each_metal_has)": "Ga at 1.85 Å (5 O), In at 2.09 Å (6 O), In at 2.11 Å (5 O)", "from_the_defect_Å": 2.78, "in_the_perfect_film": "Ga at 1.87 Å (4 O), In at 2.14 Å (6 O), In at 2.25 Å (6 O), In at 2.33 Å (6 O)", "moved_from_there_Å": 0.26, "initial-state_shift_in_r²SCAN_eV": -0.8, "of_which_the_change_from_the_perfect_film_eV": -0.82, "shift_with_the_hole_eV": {"r²SCAN": -0.76, "LAK": -0.79, "HSE06": -0.78}}, {"line": "Zn 2p of atom 67", "is": "the nearest metal to an H on metal", "neighbours": "O at 2.06, 2.08, 2.26 and 2.31 Å; H at 1.67 Å; nearest metal Zn at 3.14 Å", "from_the_defect_Å": 1.67, "in_the_perfect_film": "O at 1.95, 1.98, 2.06, 2.09 and 2.29 Å; nearest metal Ga at 3.15 Å", "moved_from_there_Å": 0.28, "initial-state_shift_in_r²SCAN_eV": 0.5, "of_which_the_change_from_the_perfect_film_eV": 0.45, "shift_with_the_hole_eV": {"r²SCAN": 0.28, "LAK": 0.31, "HSE06": 0.27}}, {"line": "Zn 2p of atom 65", "is": "the nearest metal to an H on metal", "neighbours": "O at 1.96, 2.00 and 2.06 Å; H at 1.59 Å; nearest metal In at 3.05 Å", "from_the_defect_Å": 1.59, "in_the_perfect_film": "O at 1.87, 1.96, 2.00 and 2.01 Å; nearest metal In at 3.08 Å", "moved_from_there_Å": 0.15, "initial-state_shift_in_r²SCAN_eV": 0.43, "of_which_the_change_from_the_perfect_film_eV": 0.42, "shift_with_the_hole_eV": {"r²SCAN": 0.09, "LAK": 0.07, "HSE06": 0.04}}], "other_atoms_within_4_Å": {"columns": "the atom (and its neighbours), its distance from the defect in Å, its initial-state shift in r²SCAN, and the change in that from the perfect film, in eV", "rows": ["Ga 34 (4 O and 1 H, was 4 O) 1.79 0.01 -0.26", "In 20 (5 O and 1 H, was 6 O) 2.08 -0.37 -0.12", "O 163 (Ga2Zn2) 2.38 0.44 -0.39", "O 150 (InGaZn) 2.45 -0.52 -0.35", "O 112 (InGa2Zn) 2.51 -0.09 -0.18", "O 155 (In3) 2.75 -0.53 0.07", "O 123 (InZn3) 2.80 0.29 0.16", "O 148 (InGaZn2) 2.83 0.30 0.24", "O 122 (In2GaZn) 2.87 -0.10 -0.17", "O 103 (InGa2) 2.92 0.52 -0.41", "O 162 (In2Ga) 2.95 -0.94 -0.13", "O 77 (In3Zn) 3.07 0.10 -0.08", "Ga 36 (4 O) 3.12 0.32 0.05", "In 5 (4 O, was 5 O) 3.24 -0.14 -0.16", "O 136 (InGaZn, was In2GaZn) 3.29 -0.38 -0.28", "Zn 53 (4 O) 3.35 0.39 -0.09", "O 158 (InGa2Zn, was Ga2Zn) 3.36 0.58 0.50", "O 119 (In3Zn) 3.37 0.12 -0.53", "Ga 26 (5 O) 3.43 -0.37 -0.10", "Ga 31 (5 O, was 4 O) 3.52 -0.52 -0.38", "O 125 (Ga2Zn) 3.55 -0.15 -0.27", "O 157 (InGa2) 3.58 0.04 0.28", "In 7 (5 O, was 6 O) 3.61 0.16 0.53", "In 22 (5 O) 3.66 -0.09 -0.03", "O 149 (InGaZn2) 3.79 0.46 -0.07", "In 6 (5 O) 3.94 -0.02 -0.43", "Zn 48 (4 O) 3.95 -0.19 0.09", "In 18 (5 O) 3.97 0.14 -0.11"]}, "initial-state_shifts_in_r²SCAN_of_the_cell's_95_O": {"mean_change_from_the_perfect_film_of_the_17_within_4_Å_eV": -0.14, "greatest_eV": {"here": 0.95, "at_the_same_sites_in_the_perfect_film": 1.0}, "number_over_+0.8_eV": {"here": 2, "at_the_same_sites_in_the_perfect_film": 6}}, "mean_seconds_for_one_hole_on_16_vCPUs,_with_the_last_two_starting_from_r²SCAN's_orbitals": {"the start in PBEsol": 310, "r²SCAN": 507, "LAK": 604, "HSE06": 3149}, "run_times": ["r²SCAN ground state, with core levels and field gradients, in VASP, 2 runs (168 to 169 atoms): 626 to 745 s each on 16 vCPUs (AMD EPYC, Intel Xeon).", "single points with a core hole in r²SCAN, then LAK, then HSE06, in VASP, 3 runs (169 atoms): 3,802 to 5,055 s each on 16 vCPUs (AMD EPYC, Intel Xeon).", "LAK ground state, with core levels and field gradients, in VASP (169 atoms): 586 s on 16 vCPUs (Intel Xeon).", "HSE06 ground state, with core levels and field gradients, in VASP (169 atoms): 3,220 s on 16 vCPUs (Intel Xeon)."]}